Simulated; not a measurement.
{"formula": "CaAg2Ga5", "space_group": "Immm", "property": "electric field gradients and quadrupole couplings", "method": {"name": "r²SCAN", "program": "dft", "known_error": "In our tests on 74 crystals, 83 quadrupole couplings of various elements lay typically 10% from the measured ones, and within 25% four times in five, though small ones can be far off."}, "notes": ["The gradients are for atoms at rest. Vzz is the tensor's principal value of largest size. A coupling is the size of eQVzz/h, for the isotope's tabulated quadrupole moment Q (Stone, IAEA, INDC(NDS)-0833, 2021). A site's number counts its element's sites in the structure's order."], "caution": "Some of these results are doubtful; see the notes after them.", "values": {"sites": {"Ca": {"Vzz_1e21_V_per_m2": 0.79, "asymmetry": 0.97, "isotope": "43Ca", "quadrupole_coupling_size_MHz": 0.782, "highest_NQR_line_MHz": 0.15}, "Ag": {"Vzz_1e21_V_per_m2": 4.6, "asymmetry": 0.12}, "Ga1": {"Vzz_1e21_V_per_m2": -0.74, "asymmetry": 0.88, "Vzz_axis": "along b", "isotope": "69Ga", "quadrupole_coupling_size_MHz": 3.04, "highest_NQR_line_MHz": 1.71}, "Ga2": {"Vzz_1e21_V_per_m2": -5.6, "asymmetry": 0.34, "Vzz_axis": "along b (towards a neighbouring Ga)", "isotope": "69Ga", "quadrupole_coupling_size_MHz": 23.1, "highest_NQR_line_MHz": 11.8}}}, "structure": {"cell": {"a": 4.002, "b": 7.271, "c": 10.656}, "sites": [["Ca", "2a", 0, 0, 0], ["Ag", "4j", 0.5, 0, 0.2408], ["Ga", "2d", 0.5, 0, 0.5], ["Ga", "8l", 0, 0.187, 0.3715]], "relaxed_in": "r²SCAN", "starting_structure": "a calculated one from the Alexandria database"}, "ground_state": {"method": "r²SCAN", "program": "dft", "energy_above_hull_meV_per_atom": 90, "magnetic_order": "none"}, "notes_on_the_results": {"notes": ["By Löwdin's projections, Ga1's p orbital along the axis of Vzz holds 0.76 electrons, and the two across it 0.72 each on average; Ga2's p orbital along the axis of Vzz holds 0.84 electrons, and the two across it 0.69 each on average. These counts move charge from anions to cations, so they compare only between sites with like neighbours, and to about 0.03 electron. In our tests an imbalance of under 0.2 electron followed the gradient poorly.", "At Ca and Ag, a coarser mesh of k-points may change the gradient by up to a quarter, or by 0.04 × 10²¹ V/m² where it is small.", "Where the asymmetry is near 1, Vzz's sign and axis say little."]}, "run_times": {"this_property": ["r²SCAN single point with electric field gradients, 2 runs (8 atoms): 16 s (1,296 k-points) and 41 s (2,560 k-points) on 16 vCPUs (Intel Xeon).", "r²SCAN single point (8 atoms, 540 k-points): 46 s on 4 vCPUs (Intel Xeon).", "Together these used 18 vCPU-minutes."]}}